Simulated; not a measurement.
{"formula": "Ba4PtZn3", "space_group": "Pmm2", "property": "orbital make-up of the electronic states", "method": {"name": "r²SCAN, with Löwdin's projections of the states", "program": "our DFT code", "known_error": "In our tests on 61 crystals, our DFT code and VASP agreed within 0.05 eV on a centre and 1 point on a share nine times in ten, but another choice of orbitals often changes a share by 10 to 60% of itself, and typically moves a centre by 0.1 eV, or by 0.3 for an early metal's d and 0.7 for a metal's p."}, "notes": ["Our DFT code projects the states on free atoms' orbitals, made orthogonal by Löwdin's method, and our own script averages over energy, so counts and shares are approximate.", "A shell's centre is the mean energy of the middle 80% of its filled states, over all its element's atoms, and its marks are the means around their 10% and 90% points. Its count includes its share of the bonds, so a formally empty shell has one too.", "In our tests against measurement (in arXiv:1505.05245 and arXiv:2007.11150), r²SCAN put the d states of Zn and Cd 1.6 to 3.2 eV too high.", "Energies are from the Fermi level, and states are counted down to −12 eV, or −17 for Ba 5p and Zn 3d. A shell may have gaps between its marks, so its centre is a mean and needn't be a level. Weight in a distant band can pull a mark far out, and the centre too.", "Densities of states are of both spins, and are converged to about 5%, except beside narrow peaks and in dips. Those at the Fermi level are averaged over about 0.1 eV, so beside a steep edge they take in its tail.", "The rest of the states lies in shells that aren't named, such as most elements' outer s, or in no orbital, as between the atoms. Most metals' empty p shells aren't projected on, so their neighbours' counts and shares take in part of that weight.", "The empty d shell of Ba is projected on for the shares, and not for the counts.", "The d shell of Ba is wide enough to take in part of the neighbours' states, so its weight at the Fermi level can be too high.", "These states are calculated without spin–orbit coupling, which would split Ba 5p and Pt 5d."], "values": {"filled_shells": {"Ba 5p": {"electrons_per_atom": 6.0, "centre_eV": -14.32, "lower_mark_eV": -14.6, "upper_mark_eV": -14.1}, "Pt 5d": {"electrons_per_atom": 9.5, "centre_eV": -2.91, "lower_mark_eV": -3.4, "upper_mark_eV": -2.3}, "Zn 3d": {"electrons_per_atom": 10.0, "centre_eV": -7.33, "lower_mark_eV": -7.5, "upper_mark_eV": -7.0}}, "states_at_the_fermi_level_per_eV_per_atom": 0.87, "mean_states_per_eV_per_atom_in_ranges_from_the_fermi_level": {"−1.5 to 0 eV": 0.5, "−0.3 to 0 eV": 0.77, "0 to 0.3 eV": 0.8, "0 to 1.5 eV": 1.12}, "shares_at_the_fermi_level_percent": {"Ba 5d": 65, "Pt 5d": 2, "the rest": 32}, "states_at_the_fermi_level_per_eV_per_atom_of_its_element": {"Ba 5d": 1.13, "Pt 5d": 0.15, "Zn 3d": 0.006}}, "structure": {"cell": {"a": 4.679, "b": 4.786, "c": 12.159}, "sites": [["Ba", "1a", 0, 0, 0], ["Ba", "1b", 0, 0.5, 0.4703], ["Ba", "1c", 0.5, 0, 0.7007], ["Ba", "1d", 0.5, 0.5, 0.2013], ["Pt", "1a", 0, 0, 0.29], ["Zn", "1b", 0, 0.5, 0.7989], ["Zn", "1c", 0.5, 0, 0.3877], ["Zn", "1d", 0.5, 0.5, 0.8989]], "relaxed_in": "r²SCAN", "starting_structure": "a calculated one from the Alexandria database"}, "ground_state": {"method": "r²SCAN", "program": "our DFT code", "energy_above_hull_meV_per_atom": 40, "magnetic_order": "none"}, "notes_on_the_results": {"notes": ["Within 1.5 eV of the Fermi level the density of states, per eV and atom and averaged over about 0.1 eV, is highest (1.39) at +0.50 eV. Within 1.5 eV of the Fermi level it is lowest (0.068) at the lower end of that range."]}, "run_times": {"this_property": ["Our DFT code, r²SCAN single point with density of states, 2 runs (8 atoms, 192 k-points, 1,176-point k-mesh for the density of states): 52 to 54 s each on 16 vCPUs (AMD EPYC).", "Of these, the runs added for the analysis of the shells (methods run: r²SCAN) used 14 vCPU-minutes.", "Of these, the runs added for the analysis of the Fermi level (methods run: r²SCAN) used 14 vCPU-minutes.", "A calculation may also rest on runs that weren't added for it."]}}